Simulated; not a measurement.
{"formula": "Ra2La2Cu2Ti2O11", "space_group": "P4/mmm", "property": "Bader charges", "method": {"name": "r²SCAN+U (U = 3 eV on Cu and 1.4 eV on Ti), with Bader's analysis of the density", "program": "our DFT code", "known_error": "In our tests on over 100 crystals, our DFT code's and VASP's mean charges of an element differed by 0.01 e in the median, and by about 0.3 e at most, in perchlorates, where our DFT code's match a calculation with all the electrons."}, "notes": ["Sites are numbered by element in the order of the structure's list, and are given only where an element's atoms differ by 0.05 e or more.", "A Bader charge is not an oxidation state: in a salt it's usually smaller, and in an alloy it also counts how the atoms share the space.", "Our own script averages the atoms' charges, and gives any maximum of the density on a bond between two like atoms of a non-metal or metalloid to those atoms.", "The values leave out spin–orbit coupling.", "The remaining notes are on the crystal's structure and ground state.", "Nearly all the compounds of Ra from which the hull is built are copies of like elements' compounds, so a missing competing phase is likelier than usual.", "In our tests on ten oxides and oxychlorides of divalent Cu, the gap in r²SCAN with a U missed measured ones by 0.4 eV on average, and was from 1.0 too narrow to 0.4 too wide.", "r²SCAN+U can choose the wrong magnetic order, or give one to a crystal that really has none."], "values": {"mean_charges_e": {"Ra": 1.62, "La": 2.15, "Cu": 1.08, "Ti": 2.36, "O": -1.31}, "charges_of_unlike_sites_e": {"La1": 2.18, "La2": 2.12, "O1": -1.34, "O2": -1.32, "O3": -1.33, "O4": -1.28}, "mean_basin_volumes_Å3": {"Ra": 24.3, "La": 17.2, "Cu": 10.4, "Ti": 6.7, "O": 12.3}}, "structure": {"cell": {"a": 3.954, "c": 16.178}, "sites": [["Ra", "2g", 0, 0, 0.2643], ["La", "1a", 0, 0, 0], ["La", "1b", 0, 0, 0.5], ["Cu", "2h", 0.5, 0.5, 0.3913], ["Ti", "2h", 0.5, 0.5, 0.1243], ["O", "1c", 0.5, 0.5, 0], ["O", "2h", 0.5, 0.5, 0.2384], ["O", "4i", 0, 0.5, 0.1123], ["O", "4i", 0, 0.5, 0.4032]], "relaxed_in": "r²SCAN+U (U = 3 eV on Cu and 1.4 eV on Ti)", "starting_structure": "a guess, made by putting other elements into another crystal's structure, with its cell estimated from like compounds, by learned potentials and a fit to DFT's volumes"}, "ground_state": {"method": "r²SCAN+U", "program": "our DFT code", "energy_above_hull_meV_per_atom": 0, "magnetic_order": "antiferromagnetic"}, "run_times": {"this_property": ["Our DFT code, r²SCAN+U single point with Bader charges (38 atoms, 100 k-points, spin-polarised): 95 s on 16 vCPUs (Intel Xeon)."]}}